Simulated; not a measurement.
{"formula": "SnGeSe4", "space_group": "P-42c", "property": "refractive index and optical absorption", "method": {"name": "r²SCAN+rVV10 by independent particles, moved to HSE06's gap, without excitons, local fields, phonons or spin–orbit coupling", "program": "dft", "known_error": "In our tests on 54 crystals with direct gaps over 1.2 eV, it missed the refractive index measured below the gap by 3% on average, while Abbe numbers were about a quarter too high, and absorption near the edge was often only half the measured."}, "notes": ["The onsets share the error of HSE06's gap. In our tests on 150 semiconductors to which it gave 1 to 4 eV, HSE06 missed the measured gap by 0.3 eV on average, and was up to about 1 eV too narrow in ionic ones."], "caution": "Some of these results are doubtful; see the notes after them.", "values": {"refractive_index_at_long_wavelengths": 2.71, "electronic_permittivity": 7.33, "refractive_index_at_589_nm": 3.01, "refractive_index_at_589_nm_by_polarisation": {"across c": 3.05, "along c": 2.92}, "birefringence_at_long_wavelengths": 0.087, "birefringence_at_589_nm": 0.131, "abbe_number": null, "onset_of_direct_absorption_at_1_per_μm_eV": 1.59, "onset_above_band_gap_eV": 0.28, "onset_of_direct_absorption_at_10_per_μm_eV": 2.82, "direct_absorption_at_589_nm_per_μm": 3.7, "efficiency_of_an_ideal_solar_cell_0.5_μm_thick_by_direct_absorption_percent": 26.5}, "structure": {"cell": {"a": 5.866, "c": 9.937}, "sites": [["Sn", "2e", 0, 0, 0], ["Ge", "2b", 0.5, 0, 0.25], ["Se", "8n", 0.2611, 0.2757, 0.6258]], "relaxed_in": "r²SCAN+rVV10", "starting_structure": "a calculated one from the Alexandria database"}, "ground_state": {"method": "r²SCAN+rVV10", "program": "dft", "energy_above_hull_meV_per_atom": 39, "magnetic_order": "none"}, "notes_on_the_results": {"notes": ["Every transition is moved up by 0.50 eV, which makes the least direct gap 1.31 eV, as in HSE06. That is also its band gap.", "The transition across r²SCAN+rVV10's least direct gap, at Γ, is weak: its Kane energy 2|p|²/m is 0.92 eV, as a mean over polarisations (0.00 across c and 2.8 along c). The first transition at that point whose mean Kane energy is 1 eV or more lies 0.37 eV higher.", "Some polarisation reaches 1 per μm at 1.35 eV, and at 1.68 eV all of them do, a spread of 0.33 eV. By axis, it is first reached at 1.68 eV across c and 1.35 eV along c.", "Up to 8 eV, the mean ε₂, smoothed, has a peak of 12 at 5.7 eV.", "Light of 589 nm lies above the direct gap, so the index there is the real part of a complex one, which we haven't tested and which can change fast with the wavelength. The mean index rises by 0.1405 from 656 to 486 nm, for an Abbe number of 14.3, which doesn't count, since the crystal absorbs at or near those wavelengths.", "Sunlight (AM1.5G) offers 35.6 mA/cm² above the band gap of 1.31 eV, of which a film 500 nm thick on a mirror, with no reflection at its front, absorbs 28.6. With only the radiative loss of a perfect absorber with that gap, a film's efficiency would be 26.5%.", "Spin–orbit coupling, which is left out, narrows the least direct gap by 0.06 eV, and may move the onsets by as much.", "The remaining notes are on the crystal's structure and ground state.", "At its size, the gap in r²SCAN+rVV10 is typically 20 to 40% too narrow, by our tests, and can be under half the real one."]}, "run_times": {"this_property": ["HSE06 single point with band energies (12 atoms, 75 k-points, bands at 5 k-points): 58 s on 16 vCPUs (AMD EPYC).", "r²SCAN+rVV10 single point with independent-particle optics, 2 runs (12 atoms, 100 k-points): 43 s (1 k-point for the optics, 20 empty bands) and 11 min (61 empty bands) on 4 vCPUs (AMD EPYC).", "Together these used 64 vCPU-minutes."]}}